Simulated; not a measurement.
{"property": "hyperfine couplings of a paramagnetic defect, as ESR and ENDOR would see them", "host": "α-Al₂O₃", "formula": "Al2O3", "defect": "Hf on a site of Al next to a vacancy of Al", "symbol": "Hf_Al–v_Al", "charge": -1, "spin_S": "1/2", "method": "Every coupling is calculated by DFT, and not measured, in the plane-wave PAW program VASP 6.6.1 (a patched build), with the tensors as in Szász, Hornos, Marsman and Gali (Phys. Rev. B 88, 075202). Each is under its method's name: the screened hybrid HSE06; DD-PBE0, an unscreened hybrid with a share of 1/ε∞ = 0.322 of exact exchange (with ε∞ from r²SCAN in our DFT code); the meta-GGA r²SCAN; or the GGA PBEsol. With less exact exchange a trapped carrier tends to spread further. The cell has 190 sites, on r²SCAN's lattice from our DFT code, with the Γ point alone, a cutoff of 400 eV and the PAW files Al_GW, Hf_sv and O. The starting structure and the spin came from an earlier search over sites, shapes and spins, in r²SCAN and HSE06 in our DFT code. HSE06 relaxed it at that spin, aiming at forces under 0.05 eV/Å. Each method was then made self-consistent at that one structure and spin, from HSE06's orbitals. The contact term includes VASP's perturbative term for the core's polarisation at O, which VASP finds with a GGA's potential in every method. It leaves out the frozen core's polarisation at Al and Hf. No quadrupole coupling is given for Hf, as the field gradient there depends too much on the PAW file or on spin–orbit coupling. The calculation is scalar-relativistic, with no spin–orbit coupling, and so has no g shift and no orbital term. It has no vibrations either. Nuclear spins, moments and abundances are from EasySpin's table, after Stone (IAEA INDC(NDS)-0658 and 0650).", "lab_check": "For nuclei other than transition-metal guests' own, the method passed its check against 73 measured couplings of 45 centres: HSE06's median error in a coupling's size was 7%, with 65 within 30%. DD-PBE0's was 7%, r²SCAN's 10% and PBEsol's 19%. HSE06's median error in 16 measured quadrupole couplings' sizes was 8%, and 58 of 71 centres had the point group of their source's model. Signs weren't checked, and many of the measured values were read from abstracts or from others' tables. Another 8 measured centres have no finished calculation.", "known_error": "In tests in HSE06 on a few centres, the largest coupling of the atom with the most spin changed by up to 7% in a cell twice as large (5 centres, in SiC, AlN, Si₃N₄ and HfO₂), by up to 3% with a higher cutoff and finer grids (9 centres), and by under 1% when relaxed further (10). In the first two of those tests, weaker couplings changed by up to 11% and 6%. All of those were at the Γ point. For five more centres in smaller cells of InGaZnO₄, In₂O₃ and ZnO, three of them at a mean-value point, the higher cutoff and finer grids changed none by over 4%. In narrower gaps the spin reaches further, and the errors are larger: for Se⁺ in Si, in PBEsol, 512 sites on a mesh changed the nearest Si's coupling by about 20%, and a weaker one by over a factor of two. Each PAW file was tested on a few small radicals or free ions, against all-electron X2C in PySCF in the same functional, with the coupling's operator by our own code. Each isotope below has VASP's error in a for the worst test with s-like spin, and for the worst with pure p or d spin, whose a comes from polarisation alone, where there was such a test. Those errors are percentages of the all-electron HSE06 value, and a positive one lies on the side away from zero. With p or d spin, much of r²SCAN's and PBEsol's difference from HSE06 in a is this error in the core's treatment, so b and the atoms' spins compare the functionals more fairly. The field gradients weren't tested in that way. Quadrupole couplings of B, Zn, Ga, Ge and In may be somewhat off. Searching 61 defects again, with three times the random moves, found a lower state at 7 of their 183 stable charges (4%).", "definitions": "Couplings are for H = S·A·I, with the state's whole spin S, and include the sign of the isotope's magnetic moment. The isotropic part a is the contact term. The axial part b is half of the dipolar principal value of largest size, so an axial tensor has a + 2b along its axis and a − b across it. At g = 2, 28.0 MHz splits a line by 1 mT. Vzz is the electric field gradient's principal value of largest size, and η is |Vxx − Vyy|/|Vzz|. In the methods other than HSE06, b and Vzz are from the principal values whose axes lie nearest to HSE06's. An atom's spin is the net spin, in electrons, of all the space that is nearer to it than to any other atom, so a vacancy's is shared among its neighbours. The parts by angular momentum are those within its PAW sphere, which misses much of a diffuse orbital and can take in some of a neighbour's. Places are in Å from the defect's middle. They and the axes are in the Cartesian frame of the primitive cell below. A small v is a vacancy.", "notes": ["The quadrupole coupling of Al may be somewhat too small, through its PAW file."], "structure_in_HSE06": {"in_words": "One Hf lies on a 6-fold site of Al, with 6 O at 1.89 to 2.23 Å. One Al lies between the sites, with 6 O at 1.88 to 1.94 Å. A 6-fold site of Al is empty, 2.53 Å from the Hf and 2.02 Å from the Al. A 6-fold site of Al is empty, 5.03 Å from the Hf and 1.83 Å from the Al. The two empty sites are 3.85 Å apart. Those two atoms are 3.57 Å apart. A host's atom between the sites, with an empty site beside it, has sometimes just swung aside, with its bonds whole.", "atoms_as_element_x_y_z_spin": ["Hf 1.61 0.95 1.86 0.00", "Al -0.55 -0.33 -0.68 0.00", "O -1.47 -1.69 -1.59 0.01", "O -1.29 1.17 -1.63 0.01", "O 0.95 -0.53 2.82 0.00", "O 1.12 -0.43 -1.59 0.00", "O 0.34 1.05 0.26 0.00", "O 0.19 -1.78 0.35 0.00", "O -2.17 -0.19 0.36 0.00", "O 1.06 2.68 2.69 0.00", "O -1.19 1.03 2.74 0.00", "O 2.63 -0.23 0.47 0.00", "O 0.22 -1.63 -3.96 0.01", "O 3.54 0.94 2.67 0.00", "O 0.22 1.00 -3.98 0.02", "O -1.33 -1.65 2.79 0.00", "O -2.13 -0.34 -3.99 0.80", "O 2.56 2.38 0.43 0.00", "Al -0.57 -0.36 3.87 0.00", "Al -0.46 -0.32 -5.07 -0.01", "Al -2.72 1.00 1.81 0.00"]}, "spin_on_all_atoms_by_element": {"HSE06": {"Al": -0.02, "Hf": 0.0, "O": 1.02}, "DD-PBE0": {"Al": -0.02, "Hf": 0.0, "O": 1.02}, "r²SCAN": {"Al": -0.02, "Hf": 0.0, "O": 1.02}, "PBEsol": {"Al": -0.01, "Hf": 0.0, "O": 1.01}}, "isotopes": {"²⁷Al": {"I": "5/2", "γ/2π_MHz/T": 11.103, "Q_barn": 0.1466, "natural_abundance_percent": 100.0, "tests_on_radicals": {"with s-like spin": {"all_electron_a_in_HSE06_MHz": 640, "VASP's_error_percent": {"HSE06": -1, "r²SCAN": -5, "PBEsol": 0}}, "with pure p spin": {"all_electron_a_in_HSE06_MHz": -118, "VASP's_error_percent": {"HSE06": 4, "r²SCAN": 11, "PBEsol": -4}}, "VASP's_error_in_b_in_HSE06_percent": 0}}, "¹⁷⁷Hf": {"I": "7/2", "γ/2π_MHz/T": 1.728, "Q_barn": 3.37, "natural_abundance_percent": 18.6, "tests_on_radicals": {"with pure d spin": "none", "with s-like spin": {"all_electron_a_in_HSE06_MHz": 511, "VASP's_error_percent": {"HSE06": 10, "r²SCAN": 10, "PBEsol": 12}}, "VASP's_error_in_b_in_HSE06_percent": -7}}, "¹⁷O": {"I": "5/2", "γ/2π_MHz/T": -5.774, "Q_barn": -0.0256, "natural_abundance_percent": 0.038, "tests_on_radicals": {"with s-like spin": {"all_electron_a_in_HSE06_MHz": -275, "VASP's_error_percent": {"HSE06": 3, "r²SCAN": 15, "PBEsol": 6}}, "with pure p spin": {"all_electron_a_in_HSE06_MHz": -58.8, "VASP's_error_percent": {"HSE06": 5, "r²SCAN": 69, "PBEsol": 19}}, "VASP's_error_in_b_in_HSE06_percent": 2}}}, "about_the_shells": "No symmetry was imposed on the runs. The approximate point group has those of the crystal's operations that keep the nearby atoms within 0.07 Å (0.2 Å in a flexible network, if its bonds match), and the main spins and their couplings within 15%, in HSE06 or on a mesh if one was run. Spins and tensors are averaged over it, since the supercell and its k-point often have less symmetry than the defect. Where they split like nuclei by more than that, the group found is too low. A shell is the nuclei of one element that lie about as far from the defect's middle and whose principal values match within about 5% of the largest, by symmetry or by chance. Its values are their mean, and its place, neighbours and axis are those of one of them. Only the defect's own atoms, those with the most spin and the most strongly coupled are given, and none that lies nearly as close to the defect's image in the next cell. The values are for one frozen structure, whose spin can be gathered on fewer atoms than ESR finds. A real centre that hops or tunnels between like distortions shows their average, and one on another of the host's sites may differ.", "approximate_point_group": "C1", "shells": [{"nucleus": "²⁷Al", "count": 1, "role": "the defect's own", "place_Å": "-0.55 -0.33 -0.68", "from_the_nearest_atom_with_the_most_spin_Å": 3.66, "neighbours": "6 O at 1.88 to 1.94 Å", "spin_on_each_atom": {"HSE06": 0.0, "DD-PBE0": 0.0, "r²SCAN": 0.0, "PBEsol": 0.0}, "isotropic_a_MHz": {"HSE06": -0.37, "DD-PBE0": -0.33, "r²SCAN": -0.61, "PBEsol": -0.75}, "axial_b_MHz": {"HSE06": 0.38, "DD-PBE0": 0.39, "r²SCAN": 0.34, "PBEsol": 0.28}, "principal_values_in_HSE06_MHz": [-0.76, -0.74, 0.39], "axis_of_b_in_HSE06": "0.43 -0.02 0.90", "quadrupole_coupling_eQVzz/h_MHz": {"HSE06": 4.03, "DD-PBE0": 4.06, "r²SCAN": 3.77, "PBEsol": 3.95}, "η_in_HSE06": 0.37}, {"nucleus": "¹⁷⁷Hf", "count": 1, "role": "the defect's own", "place_Å": "1.61 0.95 1.86", "from_the_nearest_atom_with_the_most_spin_Å": 7.06, "neighbours": "6 O at 1.89 to 2.23 Å", "spin_on_each_atom": {"HSE06": 0.0, "DD-PBE0": 0.0, "r²SCAN": 0.0, "PBEsol": 0.0}, "isotropic_a_MHz": {"HSE06": -0.08, "DD-PBE0": -0.04, "r²SCAN": -0.16, "PBEsol": -0.26}, "axial_b_MHz": {"HSE06": 0.03, "DD-PBE0": 0.02, "r²SCAN": 0.07, "PBEsol": 0.17}, "principal_values_in_HSE06_MHz": [-0.12, -0.1, -0.03]}, {"nucleus": "¹⁷O", "count": 1, "role": "the one with the most spin in HSE06", "place_Å": "-2.13 -0.34 -3.99", "neighbours": "3 Al at 1.87 to 1.99 Å", "spin_on_each_atom": {"HSE06": 0.803, "DD-PBE0": 0.844, "r²SCAN": 0.706, "PBEsol": 0.555}, "spin_in_its_sphere_in_HSE06": {"s": 0.013, "p": 0.656}, "isotropic_a_MHz": {"HSE06": -53.5, "DD-PBE0": -60.1, "r²SCAN": -92.8, "PBEsol": -25.0}, "core's_part_of_a_in_HSE06_MHz": 104, "axial_b_MHz": {"HSE06": -124, "DD-PBE0": -130, "r²SCAN": -111, "PBEsol": -85.0}, "principal_values_in_HSE06_MHz": [-302, 70.8, 70.7], "axis_of_b_in_HSE06": "0.48 0.39 0.78", "quadrupole_coupling_eQVzz/h_MHz": {"HSE06": -13.1, "DD-PBE0": -13.9, "r²SCAN": -11.1, "PBEsol": -7.66}, "η_in_HSE06": 0.21}, {"nucleus": "¹⁷O", "count": 1, "place_Å": "-3.63 -0.20 -5.97", "from_the_nearest_atom_with_the_most_spin_Å": 2.5, "neighbours": "4 Al at 1.86 to 2.02 Å", "spin_on_each_atom": {"HSE06": 0.101, "DD-PBE0": 0.085, "r²SCAN": 0.12, "PBEsol": 0.127}, "spin_in_its_sphere_in_HSE06": {"s": 0.003, "p": 0.09}, "isotropic_a_MHz": {"HSE06": -15.9, "DD-PBE0": -16.9, "r²SCAN": -20.4, "PBEsol": -9.87}, "core's_part_of_a_in_HSE06_MHz": 14.8, "axial_b_MHz": {"HSE06": -18.0, "DD-PBE0": -15.6, "r²SCAN": -20.8, "PBEsol": -20.7}, "principal_values_in_HSE06_MHz": [-52.0, 2.15, 2.05], "axis_of_b_in_HSE06": "0.60 -0.14 0.79", "quadrupole_coupling_eQVzz/h_MHz": {"HSE06": 0.98, "DD-PBE0": 1.13, "r²SCAN": 0.86, "PBEsol": 0.88}, "η_in_HSE06": 0.99}, {"nucleus": "²⁷Al", "count": 1, "place_Å": "-2.96 1.15 -4.74", "from_the_nearest_atom_with_the_most_spin_Å": 1.87, "neighbours": "6 O at 1.83 to 1.96 Å", "spin_on_each_atom": {"HSE06": -0.007, "DD-PBE0": -0.007, "r²SCAN": -0.007, "PBEsol": -0.004}, "spin_in_its_sphere_in_HSE06": {"s": -0.003, "p": -0.005, "d": -0.001}, "isotropic_a_MHz": {"HSE06": -24.4, "DD-PBE0": -24.7, "r²SCAN": -22.8, "PBEsol": -18.8}, "axial_b_MHz": {"HSE06": 1.25, "DD-PBE0": 1.3, "r²SCAN": 1.0, "PBEsol": 0.88}, "principal_values_in_HSE06_MHz": [-26.1, -25.3, -21.9], "axis_of_b_in_HSE06": "-0.51 0.74 -0.44", "quadrupole_coupling_eQVzz/h_MHz": {"HSE06": -1.93, "DD-PBE0": -2.03, "r²SCAN": -1.78, "PBEsol": -2.03}, "η_in_HSE06": 0.24}, {"nucleus": "²⁷Al", "count": 1, "place_Å": "-2.88 -1.70 -2.92", "from_the_nearest_atom_with_the_most_spin_Å": 1.89, "neighbours": "6 O at 1.85 to 1.94 Å", "spin_on_each_atom": {"HSE06": -0.005, "DD-PBE0": -0.005, "r²SCAN": -0.005, "PBEsol": -0.003}, "spin_in_its_sphere_in_HSE06": {"s": -0.002, "p": -0.004, "d": -0.001}, "isotropic_a_MHz": {"HSE06": -19.4, "DD-PBE0": -20.0, "r²SCAN": -18.8, "PBEsol": -15.1}, "axial_b_MHz": {"HSE06": 1.11, "DD-PBE0": 1.14, "r²SCAN": 0.88, "PBEsol": 0.74}, "principal_values_in_HSE06_MHz": [-20.6, -20.4, -17.2], "axis_of_b_in_HSE06": "0.37 0.72 -0.58", "quadrupole_coupling_eQVzz/h_MHz": {"HSE06": -3.66, "DD-PBE0": -3.79, "r²SCAN": -3.24, "PBEsol": -2.86}, "η_in_HSE06": 0.6}, {"nucleus": "²⁷Al", "count": 1, "place_Å": "-0.46 -0.32 -5.07", "from_the_nearest_atom_with_the_most_spin_Å": 1.99, "neighbours": "6 O at 1.84 to 1.99 Å", "spin_on_each_atom": {"HSE06": -0.006, "DD-PBE0": -0.006, "r²SCAN": -0.006, "PBEsol": -0.004}, "spin_in_its_sphere_in_HSE06": {"s": -0.001, "p": -0.003, "d": -0.002}, "isotropic_a_MHz": {"HSE06": -12.0, "DD-PBE0": -12.1, "r²SCAN": -11.9, "PBEsol": -11.6}, "axial_b_MHz": {"HSE06": 0.98, "DD-PBE0": 1.05, "r²SCAN": 0.71, "PBEsol": 0.49}, "principal_values_in_HSE06_MHz": [-13.1, -12.9, -10.1], "axis_of_b_in_HSE06": "0.85 0.01 -0.53", "quadrupole_coupling_eQVzz/h_MHz": {"HSE06": 4.92, "DD-PBE0": 5.13, "r²SCAN": 4.26, "PBEsol": 3.61}, "η_in_HSE06": 0.59}, {"nucleus": "¹⁷O", "count": 1, "place_Å": "0.22 1.00 -3.98", "from_the_nearest_atom_with_the_most_spin_Å": 2.7, "neighbours": "3 Al at 1.76 to 1.84 Å", "spin_on_each_atom": {"HSE06": 0.021, "DD-PBE0": 0.018, "r²SCAN": 0.031, "PBEsol": 0.04}, "spin_in_its_sphere_in_HSE06": {"s": 0.001, "p": 0.02}, "isotropic_a_MHz": {"HSE06": -4.02, "DD-PBE0": -4.26, "r²SCAN": -5.17, "PBEsol": -2.18}, "core's_part_of_a_in_HSE06_MHz": 3.13, "axial_b_MHz": {"HSE06": -4.17, "DD-PBE0": -3.6, "r²SCAN": -5.58, "PBEsol": -4.56}, "principal_values_in_HSE06_MHz": [-12.4, 0.17, 0.13], "axis_of_b_in_HSE06": "0.81 0.57 -0.12", "quadrupole_coupling_eQVzz/h_MHz": {"HSE06": 3.87, "DD-PBE0": 3.87, "r²SCAN": 3.71, "PBEsol": 3.43}, "η_in_HSE06": 0.14}], "agreement_between_methods": {"about": "Each is against HSE06. The overlap is 1 − Σ|s − s′|/Σ(|s| + |s′|) over all atoms, and is 1 where their spins are the same. The counts and the mean are over the shells above that have a principal value of 5 MHz or more in HSE06, and the mean is of the changes' sizes, in the principal value whose axis lies nearest to that of HSE06's largest.", "DD-PBE0": {"overlap_of_the_atoms'_spins": 0.96, "shells_with_the_same_sign_of_a": "6 of 6", "same_strongest_shell": true, "mean_change_in_the_largest_principal_value_percent": 4}, "r²SCAN": {"overlap_of_the_atoms'_spins": 0.91, "shells_with_the_same_sign_of_a": "6 of 6", "same_strongest_shell": true, "mean_change_in_the_largest_principal_value_percent": 12}, "PBEsol": {"overlap_of_the_atoms'_spins": 0.76, "shells_with_the_same_sign_of_a": "6 of 6", "same_strongest_shell": true, "mean_change_in_the_largest_principal_value_percent": 17}}, "host_crystal": {"space_group": "R-3c", "primitive_cell_Å": ["-4.7596 0.0000 0.0000", "2.3798 -4.1219 0.0000", "-2.3798 1.3740 4.3321"], "supercell_matrix": [[-2, -3, -1], [0, 2, -1], [3, 0, -1]], "nearest_image_Å": 12.7}, "run_times": ["a rough start in PBEsol or PBEsol+U, an HSE06 relaxation, and the couplings in HSE06 and then in the three other methods, in VASP (189 atoms): 5,095 s on 16 vCPUs (Intel Xeon)."]}